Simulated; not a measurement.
{"series": "Hf on Bi's site in different crystals", "what_changes": "the host, in order of its band gap", "about": "These values are gathered from the members' own records, and the series may have further members that aren't given here. A pair of members is compared in the methods that have both. The methods disagree on it if two put it in opposite orders, each by more than any stated margin, and it's otherwise too close to tell if one is within that margin. Signs are counted likewise. A percentage is null where the mean size is within the margin. Agreement between methods doesn't show that they're right.", "quantities": [{"quantity": "the donor level, at which it stops being positive, in eV below the conduction-band bottom", "methods_and_checks": ["Each member is one guest atom in a supercell at one k-point, corrected for the cell's size, and usually by a larger cell in r²SCAN, which in narrow gaps has four. With VASP its structures were searched for in PBEsol and relaxed in r²SCAN, with rVV10 where that is named. The hybrids HSE06 and DD-RSH-CAM, in our DFT code, start mainly from those and from each other's, and r²SCAN's levels are set against HSE06's band edges, so the three aren't independent. Spin–orbit coupling is left out. Where an element has several sites, members may be on different ones. A value that isn't settled is left out, and the members' own records have further doubts. On 104 measured levels r²SCAN was 14% of the gap off on average, which passed our mark. It missed on 3d metals on a site and in Ge. On 105 measured levels HSE06 was 13% of the gap off on average, which passed our mark. It missed on 3d metals on a site, on interstitials and in Ge. On 98 measured levels DD-RSH-CAM was 16% of the gap off on average, which passed our mark. It missed on 3d metals on a site, on interstitials, in Ge, on single acceptors, on interstitial hydrogen and on 3d metals. The tests of the method as it's run here weren't blind: the calculation, and our rules for which values count, were refined after results on those cases had been seen, though nothing was fitted to them. In earlier blind tests against measurement, all three passed our mark on hydrogen and missed it on single donors, and r²SCAN passed it on 3d metals and missed it on single acceptors. A level in the gap is never negative, so the tally of signs says nothing here."], "members": [{"member": "BiSbTe3 (P2/m)", "note": "A hydrogen-like model gives it in each method.", "r²SCAN+rVV10": 0.0, "HSE06": 0.0, "DD-RSH-CAM": 0.0}, {"member": "Bi2Se3 (R-3m)", "note": "A hydrogen-like model gives it in each method.", "r²SCAN+rVV10": 0.0, "HSE06": 0.0, "DD-RSH-CAM": 0.0}, {"member": "Bi2Te3 (R-3m)", "note": "A hydrogen-like model gives it in each method.", "r²SCAN+rVV10": 0.0, "HSE06": 0.0, "DD-RSH-CAM": 0.0}, {"member": "SrBi2Ta2O9 (Cmc2_1)", "note": "A hydrogen-like model gives it in each method.", "r²SCAN": 0.0, "HSE06": 0.0, "DD-RSH-CAM": 0.0}], "agreement": {"margin": 0.05, "all methods": {"on_each_member's_sign": {"agree": 0, "disagree": 0, "too_close_to_tell": 4}, "on_each_pair's_order": {"agree": 0, "disagree": 0, "too_close_to_tell": 6}}, "DD-RSH-CAM against HSE06": {"on_each_member's_sign": {"agree": 0, "disagree": 0, "too_close_to_tell": 4}, "on_each_pair's_order": {"agree": 0, "disagree": 0, "too_close_to_tell": 6}, "mean_difference": 0.0, "mean_absolute_difference_as_percent_of_the_mean_size": null, "mean_absolute_difference_in_changes_between_members_as_percent_of_their_mean_size": null}, "r²SCAN+rVV10 against HSE06": {"on_each_member's_sign": {"agree": 0, "disagree": 0, "too_close_to_tell": 3}, "on_each_pair's_order": {"agree": 0, "disagree": 0, "too_close_to_tell": 3}, "mean_difference": 0.0, "mean_absolute_difference_as_percent_of_the_mean_size": null, "mean_absolute_difference_in_changes_between_members_as_percent_of_their_mean_size": null}}}, {"quantity": "formation energy from the elements at 0 K, with the Fermi level in mid-gap, in eV", "methods_and_checks": ["The guest comes from its element at 0 K, and any atom that it replaces returns to its own, so no compound limits their chemical potentials. The Fermi level is in the middle of HSE06's gap, and each method has its own lowest charge there. The elements have r²SCAN's structures and magnetic orders in each method, but for weak moments and moves worth under 0.05 eV, and any change that r²SCAN found in a larger supercell is added in each. Unless it's noted otherwise, the r²SCAN and rev-vdW-DF2 values are VASP's, shifted by our DFT code's difference from it on single points in r²SCAN. The HSE06 value comes from the same code and supercells as its levels, with no dispersion forces. The rev-vdW-DF2 value comes from single points in VASP on r²SCAN's structures and spins, at each charge within 0.5 eV of the lowest in r²SCAN. HSE06's and rev-vdW-DF2's formation energies haven't been checked against measurements."], "members": [{"member": "BiSbTe3 (P2/m)", "note": "HSE06's value rests on elemental Hf, and a hybrid is poorly suited to a metal with partly filled d bands.", "r²SCAN+rVV10": -1.7, "HSE06": -1.89, "rev-vdW-DF2": -1.33}, {"member": "Bi2Se3 (R-3m)", "note": "HSE06's value rests on elemental Hf, and a hybrid is poorly suited to a metal with partly filled d bands.", "r²SCAN+rVV10": -3.06, "HSE06": -3.32, "rev-vdW-DF2": -2.68}, {"member": "Bi2Te3 (R-3m)", "note": "HSE06's value rests on elemental Hf, and a hybrid is poorly suited to a metal with partly filled d bands.", "r²SCAN+rVV10": -1.72, "HSE06": -1.94, "rev-vdW-DF2": -1.28}, {"member": "SrBi2Ta2O9 (Cmc2_1)", "note": "HSE06's value rests on elemental Hf, and a hybrid is poorly suited to a metal with partly filled d bands.", "r²SCAN": -6.27, "HSE06": -6.42, "rev-vdW-DF2": -5.76}], "agreement": {"margin": 0.1, "all methods": {"on_each_member's_sign": {"agree": 4, "disagree": 0}, "on_each_pair's_order": {"agree": 5, "disagree": 0, "too_close_to_tell": 1}}, "rev-vdW-DF2 against HSE06": {"on_each_member's_sign": {"agree": 4, "disagree": 0}, "on_each_pair's_order": {"agree": 5, "disagree": 0, "too_close_to_tell": 1}, "mean_difference": 0.63, "mean_absolute_difference_as_percent_of_the_mean_size": 18.6, "mean_absolute_difference_in_changes_between_members_as_percent_of_their_mean_size": 2.1}, "r²SCAN+rVV10 against HSE06": {"on_each_member's_sign": {"agree": 3, "disagree": 0}, "on_each_pair's_order": {"agree": 2, "disagree": 0, "too_close_to_tell": 1}, "mean_difference": 0.223, "mean_absolute_difference_as_percent_of_the_mean_size": 9.4, "mean_absolute_difference_in_changes_between_members_as_percent_of_their_mean_size": 4.9}}}]}